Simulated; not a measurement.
{"formula": "NaPu(PO4)2", "space_group": "C2/m", "property": "Bader charges", "method": {"name": "r²SCAN+U (U = 1 eV on Pu), with Bader's analysis of the density", "program": "our DFT code", "known_error": "In our tests on over 100 crystals, our DFT code's and VASP's mean charges of an element differed by 0.01 e in the median, and by about 0.3 e at most, in perchlorates, where our DFT code's match a calculation with all the electrons."}, "notes": ["Sites are numbered by element in the order of the structure's list, and are given only where an element's atoms differ by 0.05 e or more.", "A Bader charge is not an oxidation state: in a salt it's usually smaller, and in an alloy it also counts how the atoms share the space.", "Our own script averages the atoms' charges, and gives any maximum of the density on a bond between two like atoms of a non-metal or metalloid to those atoms.", "The values leave out spin–orbit coupling.", "The remaining notes are on the crystal's structure and ground state.", "r²SCAN+U can choose the wrong magnetic order, or give one to a crystal that really has none."], "caution": "The crystal's structure or ground state is in some doubt; see the notes after the results.", "structure": {"cell": {"a": 8.393, "b": 5.514, "c": 7.448, "beta": 91.49}, "sites": [["Na", "2a", 0, 0, 0], ["Pu", "2c", 0, 0, 0.5], ["P", "4i", 0.3499, 0, 0.2707], ["O", "4i", 0.2458, 0, 0.4432], ["O", "4i", 0.2574, 0, 0.0999], ["O", "8j", 0.0403, 0.2715, 0.7065]], "relaxed_in": "r²SCAN+U (U = 1 eV on Pu)", "starting_structure": "a calculated one from the Alexandria database"}, "values": {"mean_charges_e": {"Na": 0.92, "Pu": 2.79, "P": 3.86, "O": -1.43}, "charges_of_unlike_sites_e": {"O1": -1.38, "O2": -1.52, "O3": -1.41}, "mean_basin_volumes_Å3": {"Na": 9.6, "Pu": 14.8, "P": 3.0, "O": 17.2}}, "ground_state": {"method": "r²SCAN+U", "program": "our DFT code", "energy_above_hull_meV_per_atom": 94, "magnetic_order": "ferromagnetic", "kind_of_order_is_decided_in_this_method": false}, "notes_on_the_results": {"notes": ["The basins leave out 2% of the cell, where the density is under 0.001 electrons per bohr³.", "The remaining notes are on the crystal's structure and ground state.", "The ground state's moments on plutonium are the spins alone, without the orbital moments that spin–orbit coupling brings. The real moments on plutonium, and their order, may be quite different, or they may vanish.", "The magnetic order is undecided, since the lowest states are too close to rank with confidence.", "The gap depends on the order: in r²SCAN+U and on the same k-points, another state, with opposed spins and no net moment, has a gap that is 0.05 eV wider."]}, "run_times": {"this_property": ["Our DFT code, r²SCAN+U single point with Bader charges (12 atoms, 240 k-points, spin-polarised): 31 s on 16 vCPUs (Intel Xeon)."]}}